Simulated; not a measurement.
{"material": "amorphous SiO₂/largely crystalline HfO₂ with an oxide layer of 75% Tl and 25% La", "family": "dipole layers between amorphous silica and largely crystalline hafnia", "design": {"dopant": "Tl", "codopant": "La", "share": 25}, "added_cations_1e14_per_cm2": {"La": 1.81, "Tl": 5.44}, "method": "Learned potentials made this structure. NEP89 quenched the two films, and PET-MAD relaxed them, and then, with every mass set to 25 u, melted the middle of the stack at 5000 K, held it at 3200 K for 4.5 ps, cooled it to 1400 K in 9 ps and then to 100 K, and relaxed it. r²SCAN at 500 eV (PAW, Γ point, dipole correction) then relaxed it for up to 12 steps, towards 0.12 eV/Å. Atoms tagged 0 stayed where the potentials put them, and those tagged 2 moved as one body. The undoped stacks' and crystalline oxides' values were calculated beforehand in the DFT code, with the same PAW files. A threshold shift is the vacuum step of a blank, which is the same stack with a layer of HfO₂, less this stack's.", "check_against_measurements": "This method missed its check: for six elements, differences between mean shifts were 0.32 V off, where 0.25 was allowed and predicting no change gives 0.44. That supports a large change's direction, and not its size. The other quantities are unchecked. No measured shift was compared for Tl.", "limits": "There is no silicon channel, gate metal or fixed charge, and the layer was put at the interface by hand. The potentials have no explicit long-range electrostatics. PET-MAD's energies favour large dipoles more than r²SCAN's do, so it probably exaggerates differences between layers. The slab's free faces can set its gap. The melt's height is fixed by an assumed volume for each oxide, which the added thickness mostly repeats.", "note": "This is one small glass. Its step scatters from glass to glass by 0.6 to 1.2 V, depending on the layer, so only the mean of many is a prediction. A state's shares are as the DFT code divides it among the atoms, and another division would give other shares.", "zero_of_the_shifts": "The blank only adds HfO₂ to HfO₂, which should shift nothing, yet its vacuum step lies 0.26 ± 0.05 V from that of the stack with no layer, for an unknown cause. So the zero of these shifts is unsure by about that much, and those from the blank were mostly more negative than the measured ones.", "threshold_shift_of_all_cells_V": {"mean": -1.09, "standard_error": 0.087, "cells": 125, "mean_from_the_stack_with_no_layer": -0.82}, "r2SCAN": {"vacuum_step_hafnia_less_silica_eV": -2.187, "slab_gap_eV": 2.234, "highest_filled_state_shares": {"O": 0.53, "Si": 0.03, "Hf": 0.0, "Tl": 0.43, "La": 0.01}, "lowest_empty_state_shares": {"O": 0.35, "Si": 0.01, "Hf": 0.14, "Tl": 0.47, "La": 0.02}, "threshold_shift_V": 0.491, "largest_force_left_eV_per_angstrom": 0.118, "dopants": {"La": {"effective_coordination_number": 5.11, "oxygen_bond_angstrom": 2.393, "share_of_its_oxygens_on_Si": 0.5, "share_of_its_oxygens_on_Hf": 0.5}, "Tl": {"effective_coordination_number": 3.63, "oxygen_bond_angstrom": 2.641, "share_of_its_oxygens_on_Si": 0.71, "share_of_its_oxygens_on_Hf": 0.43}}, "Si_O_Si_bridges": 41, "oxygens_on_one_Si": 14, "O_O_bonds": 0}, "structure_from_the_learned_potentials": {"cell_angstrom": [10.5, 10.5, 29.0], "elements": "O O O O O Si Si O O O O O O O Si O O Si O O O Si Si Si Si O O Si O O O Si O Si O O O O O O O Si O O O Si O Si O O Si Si O O Si O Si O O Si Si O O O Si O Si O O Si O Si O O O O Hf Hf O Hf Hf O O O O O O O O Hf O O Hf Hf O Hf O Hf Hf O O O Hf O Hf Hf O Hf O Hf O O O O Hf O Hf Hf O Hf O Hf O Hf O O O O O O O O O O O O O O O Hf Hf Hf O O O O O Tl O Tl O Tl O La Tl La Tl Tl", "tags": "00010000110000011110000101110100111110010010011010111110110100111001111021121221221111122221212221111121122211212212122211121112221211222121211211111111111111", "positions_angstrom": [[8.595, 2.858, 5.105], [7.49, 2.323, 7.415], [4.572, 2.184, 7.699], [4.144, 6.692, 11.744], [8.938, 7.068, 8.356], [7.246, 3.088, 6.006], [4.482, 1.883, 6.11], [7.182, 4.684, 6.288], [7.254, 3.602, 11.671], [5.886, 0.281, 9.018], [0.291, 10.341, 7.769], [3.583, 8.041, 5.653], [9.866, 8.601, 6.063], [5.073, 6.066, 6.217], [10.054, 2.414, 5.707], [9.883, 4.648, 11.503], [1.952, 5.172, 11.913], [4.822, 1.436, 9.111], [3.362, 0.783, 9.587], [5.875, 2.416, 5.426], [7.478, 7.368, 6.255], [3.532, 6.531, 6.257], [8.811, 2.454, 8.337], [4.195, 8.306, 11.985], [6.568, 6.095, 6.792], [8.696, 3.664, 9.379], [1.768, 9.103, 10.067], [2.167, 4.654, 16.395], [2.935, 6.519, 7.778], [3.457, 4.958, 9.806], [10.207, 0.818, 5.369], [3.209, 9.513, 6.241], [4.512, 4.181, 12.112], [0.507, 8.814, 11.017], [0.518, 9.61, 12.435], [7.736, 4.996, 17.89], [9.033, 1.153, 9.27], [2.65, 5.409, 5.443], [6.499, 6.269, 8.413], [5.284, 2.62, 10.156], [4.184, 0.282, 5.865], [2.167, 3.931, 5.984], [0.958, 5.583, 9.496], [8.343, 9.506, 7.882], [10.048, 2.59, 7.317], [7.614, 6.947, 9.388], [2.238, 0.465, 14.071], [9.527, 10.202, 8.779], [7.89, 5.842, 10.551], [0.786, 3.398, 5.281], [3.531, 5.264, 11.393], [1.693, 9.544, 13.599], [9.771, 9.37, 10.138], [4.216, 8.977, 10.5], [0.617, 5.665, 11.079], [2.064, 4.099, 7.619], [3.165, 9.673, 9.446], [2.833, 8.617, 12.856], [1.741, 9.798, 5.645], [8.405, 4.364, 10.786], [8.673, 8.107, 7.087], [3.147, 9.31, 7.843], [0.276, 7.226, 11.379], [5.414, 8.682, 12.952], [8.965, 4.693, 16.844], [3.262, 2.797, 5.58], [2.335, 5.307, 8.689], [7.16, 8.17, 10.266], [9.22, 5.92, 15.838], [5.665, 3.052, 11.651], [8.608, 3.307, 16.15], [0.245, 10.005, 6.179], [4.041, 2.779, 23.828], [5.071, 2.781, 20.185], [7.603, 8.014, 18.238], [1.599, 2.778, 23.889], [8.901, 1.068, 19.664], [2.749, 4.528, 23.463], [9.249, 8.027, 21.874], [1.237, 9.832, 18.666], [0.16, 6.277, 22.364], [9.29, 9.783, 23.825], [2.679, 6.263, 19.961], [10.159, 4.57, 18.065], [2.32, 8.116, 18.251], [5.164, 9.721, 20.257], [2.642, 9.828, 20.08], [9.289, 2.782, 23.827], [6.848, 2.78, 23.882], [2.748, 1.027, 23.462], [6.528, 1.03, 22.064], [10.353, 8.045, 17.993], [7.995, 4.529, 23.456], [3.877, 4.471, 19.742], [1.599, 9.776, 23.888], [0.162, 2.779, 22.359], [9.251, 1.036, 21.871], [8.931, 4.494, 19.81], [3.835, 1.079, 19.728], [5.106, 8.02, 18.238], [2.402, 4.593, 18.084], [7.877, 9.774, 20.097], [2.748, 8.026, 23.465], [10.372, 0.986, 18.232], [10.169, 7.723, 15.935], [5.41, 6.28, 22.354], [6.524, 4.53, 22.065], [7.995, 8.029, 23.457], [7.884, 2.833, 19.64], [6.434, 9.736, 18.637], [4.001, 1.03, 21.877], [2.342, 0.971, 18.144], [6.848, 6.28, 23.88], [4.041, 9.782, 23.834], [8.983, 8.025, 19.752], [4.0, 8.034, 21.878], [3.764, 8.062, 19.791], [7.998, 1.03, 23.454], [1.277, 1.029, 22.073], [0.164, 9.777, 22.358], [5.135, 4.784, 18.2], [1.255, 6.377, 18.56], [10.406, 6.336, 20.111], [5.411, 2.779, 22.356], [2.602, 2.806, 19.812], [7.846, 6.258, 20.092], [10.404, 2.855, 20.116], [1.275, 4.53, 22.077], [1.601, 6.277, 23.895], [4.044, 6.28, 23.831], [10.409, 9.682, 20.166], [6.849, 9.78, 23.882], [5.148, 6.33, 20.267], [1.347, 6.089, 16.443], [9.246, 4.536, 21.872], [3.997, 4.534, 21.875], [9.29, 6.279, 23.836], [7.7, 0.704, 18.017], [1.276, 8.024, 22.076], [1.154, 2.649, 18.4], [5.41, 9.78, 22.359], [6.358, 6.381, 18.66], [5.074, 0.731, 18.215], [6.526, 8.031, 22.066], [5.42, 1.948, 12.774], [1.115, 8.646, 14.862], [1.322, 3.235, 16.341], [6.978, 10.38, 10.916], [3.355, 4.6, 15.363], [4.131, 7.831, 15.283], [5.303, 2.011, 15.629], [10.221, 3.567, 14.171], [8.852, 8.986, 15.602], [6.36, 2.673, 17.496], [7.63, 7.626, 12.69], [3.655, 2.411, 14.349], [6.739, 0.443, 14.142], [9.712, 0.663, 15.52]]}, "structure_after_r2SCAN": {"cell_angstrom": [10.5, 10.5, 29.0], "elements": "O O O O O Si Si O O O O O O O Si O O Si O O O Si Si Si Si O O Si O O O Si O Si O O O O O O O Si O O O Si O Si O O Si Si O O Si O Si O O Si Si O O O Si O Si O O Si O Si O O O O Hf Hf O Hf Hf O O O O O O O O Hf O O Hf Hf O Hf O Hf Hf O O O Hf O Hf Hf O Hf O Hf O O O O Hf O Hf Hf O Hf O Hf O Hf O O O O O O O O O O O O O O O Hf Hf Hf O O O O O Tl O Tl O Tl O La Tl La Tl Tl", "tags": "00010000110000011110000101110100111110010010011010111110110100111001111021121221221111122221212221111121122211212212122211121112221211222121211211111111111111", "positions_angstrom": [[8.595, 2.858, 5.105], [7.49, 2.323, 7.415], [4.572, 2.184, 7.699], [4.213, 6.655, 11.794], [8.938, 7.068, 8.356], [7.246, 3.088, 6.006], [4.482, 1.883, 6.11], [7.182, 4.684, 6.288], [7.32, 3.592, 11.662], [5.956, 0.268, 9.015], [0.291, 10.341, 7.769], [3.583, 8.041, 5.653], [9.866, 8.601, 6.063], [5.073, 6.066, 6.217], [10.054, 2.414, 5.707], [9.93, 4.664, 11.52], [2.005, 5.173, 11.922], [4.892, 1.422, 9.091], [3.45, 0.76, 9.627], [5.875, 2.416, 5.426], [7.478, 7.368, 6.255], [3.532, 6.531, 6.257], [8.811, 2.454, 8.337], [4.271, 8.289, 11.903], [6.568, 6.095, 6.792], [8.756, 3.667, 9.378], [1.803, 9.124, 10.066], [2.472, 4.677, 16.111], [2.935, 6.519, 7.778], [3.473, 4.969, 9.798], [10.207, 0.818, 5.369], [3.209, 9.513, 6.241], [4.562, 4.128, 12.056], [0.545, 8.829, 11.007], [0.573, 9.65, 12.411], [8.144, 4.959, 17.598], [9.032, 1.151, 9.27], [2.65, 5.409, 5.443], [6.499, 6.269, 8.413], [5.386, 2.64, 10.082], [4.184, 0.282, 5.865], [2.167, 3.931, 5.984], [0.976, 5.602, 9.514], [8.343, 9.506, 7.882], [10.048, 2.59, 7.317], [7.621, 6.94, 9.383], [2.311, 0.56, 13.928], [9.527, 10.202, 8.779], [7.922, 5.825, 10.526], [0.786, 3.398, 5.281], [3.579, 5.247, 11.384], [1.81, 9.61, 13.509], [9.798, 9.364, 10.132], [4.264, 8.866, 10.39], [0.665, 5.68, 11.101], [2.064, 4.099, 7.619], [3.204, 9.662, 9.431], [2.92, 8.677, 12.75], [1.741, 9.798, 5.645], [8.464, 4.363, 10.782], [8.673, 8.107, 7.087], [3.147, 9.31, 7.843], [0.337, 7.243, 11.414], [5.493, 8.699, 12.843], [9.351, 4.572, 16.546], [3.262, 2.797, 5.58], [2.335, 5.307, 8.689], [7.189, 8.154, 10.278], [9.618, 5.743, 15.493], [5.748, 3.026, 11.588], [8.948, 3.166, 15.93], [0.245, 10.005, 6.179], [4.437, 2.738, 23.541], [5.458, 2.748, 19.903], [7.997, 7.968, 17.983], [1.995, 2.737, 23.601], [9.301, 1.018, 19.378], [3.145, 4.487, 23.176], [9.645, 7.986, 21.587], [1.643, 9.802, 18.374], [0.556, 6.236, 22.077], [9.686, 9.742, 23.537], [3.071, 6.217, 19.69], [10.543, 4.47, 17.771], [2.7, 8.072, 17.99], [5.558, 9.667, 19.978], [3.037, 9.8, 19.788], [9.685, 2.741, 23.54], [7.244, 2.739, 23.594], [3.144, 0.986, 23.175], [6.924, 0.989, 21.776], [10.695, 7.977, 17.747], [8.391, 4.488, 23.168], [4.268, 4.44, 19.448], [1.995, 9.735, 23.6], [0.558, 2.738, 22.071], [9.647, 0.995, 21.583], [9.321, 4.442, 19.52], [4.228, 1.051, 19.435], [5.492, 7.972, 17.957], [2.774, 4.586, 17.78], [8.264, 9.741, 19.822], [3.144, 7.985, 23.177], [10.776, 0.952, 17.964], [10.407, 7.601, 15.712], [5.806, 6.239, 22.067], [6.92, 4.489, 21.777], [8.391, 7.988, 23.169], [8.286, 2.773, 19.371], [6.826, 9.684, 18.354], [4.397, 0.989, 21.589], [2.745, 0.94, 17.86], [7.244, 6.239, 23.593], [4.437, 9.741, 23.547], [9.366, 7.981, 19.481], [4.396, 7.993, 21.59], [4.16, 8.022, 19.502], [8.394, 0.989, 23.167], [1.673, 0.988, 21.785], [0.56, 9.736, 22.07], [5.521, 4.752, 17.915], [1.632, 6.351, 18.309], [10.791, 6.272, 19.846], [5.807, 2.738, 22.068], [2.996, 2.788, 19.497], [8.231, 6.202, 19.815], [10.812, 2.821, 19.838], [1.671, 4.489, 21.79], [1.997, 6.236, 23.608], [4.44, 6.239, 23.544], [10.81, 9.638, 19.88], [7.245, 9.739, 23.595], [5.548, 6.293, 19.981], [1.652, 6.098, 16.202], [9.642, 4.495, 21.584], [4.393, 4.493, 21.587], [9.686, 6.238, 23.548], [8.13, 0.618, 17.7], [1.672, 7.983, 21.788], [1.541, 2.614, 18.102], [5.806, 9.74, 22.071], [6.758, 6.332, 18.372], [5.491, 0.688, 17.961], [6.922, 7.99, 21.778], [5.504, 1.875, 12.661], [1.317, 8.714, 14.805], [1.706, 3.22, 16.029], [7.062, 10.376, 10.915], [3.619, 4.746, 15.032], [4.151, 7.393, 15.078], [5.4, 2.18, 15.531], [10.492, 2.983, 13.841], [8.94, 8.664, 15.325], [6.741, 2.65, 17.197], [7.676, 7.486, 12.675], [3.778, 2.442, 14.173], [6.63, 0.147, 14.06], [9.59, 0.412, 15.443]]}, "run_times": ["melt and quench of 2 cells with the learned potential PET-MAD, 64 runs (158 atoms): 2,806 to 4,915 s each on 4 vCPUs (AMD EPYC, Intel Xeon).", "r²SCAN relaxation, 125 runs (158 atoms): 82 to 870 s each on 16 vCPUs (AMD EPYC, Intel Xeon).", "HSE06 single point, 4 runs (158 atoms): 416 to 994 s each on 16 vCPUs (AMD EPYC, Intel Xeon)."]}